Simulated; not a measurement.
{"formula": "Fe2Al", "space_group": "I4_1/amd", "property": "electric field gradients and quadrupole couplings", "method": {"name": "r²SCAN", "program": "dft", "known_error": "In our tests on 74 crystals, none a known magnet or with a U, 83 quadrupole couplings lay typically 10% from the measured ones, but small ones can be far off, and in four salts with nearly degenerate d orbitals Fe's Mössbauer splittings were mostly 1.6 to 3 times too large."}, "notes": ["The gradients are for atoms at rest. Vzz is the tensor's principal value of largest size. A coupling is the size of eQVzz/h, for the isotope's tabulated quadrupole moment Q (Stone, IAEA, INDC(NDS)-0833, 2021). A site's number counts its element's sites in the structure's order.", "The gradients are those of the magnetic state, whose order, uneven filling of the orbitals or slight distortion can give a site a gradient or an asymmetry that the structure's symmetry forbids. Where it makes a site's atoms differ, the largest is given. An NQR line leaves out the hyperfine field of that order, which would split it.", "The remaining notes are on the crystal's structure and ground state.", "r²SCAN puts the magnetic metals Cr, Fe and Co too low in energy beside many of their compounds, so one that has been made can seem unstable, most of all where that element is among its competing phases.", "r²SCAN can give a metal moments that are too large, or that the real one lacks, and can choose the wrong order."], "caution": "Some of these results are doubtful; see the notes after them.", "values": {"sites": {"Fe1": {"Vzz_1e21_V_per_m2": -4.13, "asymmetry": 0.09}, "Fe2": {"Vzz_1e21_V_per_m2": -4.01, "asymmetry": 0.94}, "Al": {"Vzz_1e21_V_per_m2": -0.74, "asymmetry": 0.17, "Vzz_axis": "at right angles to c", "isotope": "27Al", "quadrupole_coupling_size_MHz": 2.61, "highest_NQR_line_MHz": 0.778}}}, "structure": {"origin_choice": 2, "cell": {"a": 3.633, "c": 22.664}, "sites": [["Fe", "8e", 0, 0.25, 0.1253], ["Fe", "8e", 0, 0.25, 0.2915], ["Al", "8e", 0, 0.25, 0.7941]], "relaxed_in": "r²SCAN", "starting_structure": "a calculated one from the Alexandria database"}, "ground_state": {"method": "r²SCAN", "program": "dft", "energy_above_hull_meV_per_atom": 48, "magnetic_order": "ferromagnetic"}, "notes_on_the_results": {"notes": ["By Löwdin's projections, Al's p orbital along the axis of Vzz holds 0.95 electrons, and the two across it 0.87 each on average. These counts move charge from anions to cations, so they compare only between sites with like neighbours, and to about 0.03 electron. In our tests an imbalance of under 0.2 electron followed the gradient poorly.", "At Fe1 and Fe2, a coarser mesh of k-points may change the gradient by up to a quarter, or by 0.04 × 10²¹ V/m² where it is small.", "Where the asymmetry is near 1, Vzz's sign and axis say little.", "The remaining notes are on the crystal's structure and ground state.", "The crystal lies 48 meV per atom above another structure of this formula, one from Alexandria in space group P-3m1."]}, "run_times": {"this_property": ["r²SCAN single point with electric field gradients, 2 runs (12 atoms, spin-polarised): 24 s (675 k-points) and 46 s (1,323 k-points) on 16 vCPUs (AMD EPYC).", "r²SCAN single point (12 atoms, 675 k-points, spin-polarised): 24 s on 16 vCPUs (AMD EPYC).", "Together these used 25 vCPU-minutes."]}}